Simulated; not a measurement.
{"formula": "TlH2AsO4", "space_group": "I-42d", "property": "band gap", "method": {"name": "HSE06, without phonons or spin–orbit coupling, but for the values that name the coupling", "program": "dft", "known_error": "In our tests on 56 compounds of Tl, Pb or Bi, HSE06 without spin–orbit coupling missed the measured gap by 0.5 eV on average, and was usually too wide."}, "notes": ["HSE06's band edges were sought on its k-mesh, at points where the ground state's bands lie at or near their edges, and where its own levels pointed to a narrower gap. So a place that symmetry doesn't fix is usually taken from those bands, and is only rough.", "The change that spin–orbit coupling makes to the gap is from HSE06 made self-consistent with it.", "In our tests on 16 gaps under 4 eV, HSE06 with the coupling was 0.2 eV narrower than measured on average, and it can be 1 eV narrower in an ionic crystal.", "Coordinates of k are in the reciprocal axes of the conventional cell."], "caution": "The crystal's structure or ground state is in some doubt; see the notes after the results.", "values": {"band_gap_eV": 5.46, "gap_type": "indirect", "valence_top_at": "Γ", "conduction_bottom_at": "near k = (0.34, 0.27, 0.55)", "least_direct_gap_eV": 5.59, "least_direct_gap_at": "near k = (0.43, 0.27, 0.55)", "band_gap_with_spin_orbit_eV": 5.28, "least_direct_gap_with_spin_orbit_eV": 5.41}, "structure": {"cell": {"a": 7.715, "c": 7.434}, "sites": [["Tl", "4a", 0, 0, 0], ["H", "8d", 0.3506, 0.25, 0.125], ["As", "4b", 0, 0, 0.5], ["O", "16e", 0.0942, 0.6539, 0.8801]], "relaxed_in": "r²SCAN", "starting_structure": "a calculated one, made by putting other elements into a structure from the Materials Project or the Crystallography Open Database and relaxing it with the learned potential PET-OMat"}, "ground_state": {"method": "r²SCAN", "program": "dft", "energy_above_hull_meV_per_atom": 13, "band_gap_eV": 4.61, "band_gap_with_spin_orbit_eV": 4.43, "magnetic_order": "none"}, "notes_on_the_results": {"notes": ["The remaining notes are on the crystal's structure and ground state.", "The crystal lies 13 meV per atom above another structure of this formula, one built by analogy with a form of KH₂AsO₄, in space group Fdd2."]}, "run_times": {"this_property": ["HSE06 single point with band energies, 2 runs (16 atoms, 3×3×3 k-mesh): 11 s (bands at 3 k-points) and 20 s (bands at 6 k-points) on 16 vCPUs.", "HSE06+SOC single point with band energies (16 atoms, 3×3×3 k-mesh, bands at 3 k-points): 1.7 min on 16 vCPUs (AMD EPYC).", "Together these used 36 vCPU-minutes."]}}